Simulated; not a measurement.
{"formula": "FeS2", "space_group": "Pa-3", "property": "elastic stiffness", "method": {"name": "r²SCAN, from the stresses under strains of about 1% with the atoms relaxed, at 0 K", "program": "dft", "known_error": "In our tests of r²SCAN on semiconductors and insulators without moments, the bulk modulus was typically 6% from the measured one (167 crystals), and the shear modulus 4%, mostly too high (57)."}, "notes": ["The constants are the independent ones, in Voigt's notation.", "The first three moduli are a polycrystal's, as Hill's means of Reuss's and Voigt's bounds, and they give the sound speeds and the Debye temperature. The hydrostatic bulk modulus is a single crystal's, in the limit of zero pressure. The minimum conductivity is Cahill's estimate of what vibrations alone would carry in the same solid fully disordered, at high temperature, and isn't the crystal's.", "An elastically stable crystal can still have unstable vibrations.", "The remaining notes are on the crystal's structure and ground state.", "A real form can lie above another if it is made at high pressure or temperature. DFT can also misrank two forms, as r²SCAN puts rutile above anatase, and hcp Co above bcc."], "values": {"bulk_modulus_GPa": 155, "shear_modulus_GPa": 145, "young_modulus_GPa": 332, "poisson_ratio": 0.14, "elastically_stable": true, "elastic_constants_GPa": {"C11": 407, "C12": 29.8, "C44": 121}, "density_g_per_cm3": 5.05, "hydrostatic_bulk_modulus_GPa": 155, "bulk_modulus_bounds_GPa": [155, 155], "shear_modulus_bounds_GPa": [142, 148], "universal_anisotropy_index": 0.24, "bulk_over_shear_modulus": 1.07, "young_moduli_along_x_y_z_GPa": [403, 403, 403], "linear_compressibilities_along_x_y_z_per_TPa": [2.14, 2.14, 2.14], "longitudinal_sound_speed_km_per_s": 8.31, "transverse_sound_speed_km_per_s": 5.35, "mean_sound_speed_km_per_s": 5.88, "debye_temperature_K": 742, "minimum_lattice_thermal_conductivity_W_per_m_K": 1.9}, "measured": ["The measured bulk modulus is 141.2 GPa, by x-ray diffraction under pressure (Thompson et al., American Mineralogist, 2016).", "The measured isotropic shear modulus is 125.7 GPa (quoted by Schmitt, Treatise on Geophysics, 2015).", "The measured isotropic Poisson's ratio is 0.16 (assessed by Schmitt, Treatise on Geophysics, 2015).", "The measured hardness is 15.7 GPa, a mean Vickers hardness, by microindentation, on polished sections of the mineral (Young, thesis, 1961).", "The measured longitudinal speed of sound is 7.87 km/s, from the elastic moduli and density (assessed by Schmitt, Treatise on Geophysics, 2015).", "The measured transverse speed of sound is 5.01 km/s, from the shear modulus and density (assessed by Schmitt, Treatise on Geophysics, 2015).", "The measured elastic constants are C₁₁ = 381.8 GPa, C₁₂ = 31 GPa and C₄₄ = 109.4 GPa, at room temperature, on a single crystal (quoted by Yousefpour and Bhattacharya, arXiv:2612.09144, 2026).", "A bulk modulus that is fitted to volumes under pressure depends on how fast the fit lets it rise with pressure, and can be off by several per cent. At room temperature it also tends to lie below its value at 0 K.", "Crystals usually soften as they warm, so a modulus that is measured at room temperature tends to lie below the true one at 0 K.", "A hardness depends on the load, and on the sample's defects and grain size.", "Measured: C11 381.8 GPa (pyrite, single crystal, 298 K).", "Measured: C11 381.8 GPa (single crystal, 300 K).", "Measured: C11 381.8 GPa (cubic, single crystal).", "Measured: C12 32 GPa (single crystal, x-ray thermal diffuse scattering).", "Measured: C12 30.8 GPa (pyrite, single crystal, 298 K).", "Measured: C44 105.2 GPa (pyrite, single crystal, 298 K).", "Measured: C44 104 GPa (pyrite, single crystal).", "Measured: Debye temperature 645 K (pyrite, calorimetric).", "Measured: Debye temperature 645 K (calorimetric, from T^3 region of heat capacity).", "Measured: Debye temperature 645 K (from Debye-type fit to thermal expansion).", "Measured: Poisson's ratio 0.137 (pyrite).", "Measured: Poisson's ratio 0.15 (pyrite).", "Measured: Poisson's ratio 0.15 (pyrite, isotropic polycrystalline average).", "Measured: Young's modulus 286.8 GPa (pyrite, 298 K, average value).", "Measured: Young's modulus 299.9 GPa (pyrite).", "Measured: bulk modulus 142.7 GPa (pyrite, 298 K, adiabatic, from single-crystal constants).", "Measured: bulk modulus 142.7 GPa (pyrite, single crystal, 298 K, adiabatic).", "Measured: bulk modulus 147.4 GPa (pyrite, adiabatic).", "Measured: density 5.1 g/cm³ (pyrite).", "Measured: density 5 g/cm³ (298 K).", "Measured: density 5 g/cm³ (pyrite).", "Measured: longitudinal speed of sound 7910 m/s (pyrite).", "Measured: longitudinal speed of sound 8.1 km/s (pyrite).", "Measured: shear modulus 132.5 GPa (pyrite, isotropic polycrystalline average).", "Measured: shear modulus 125.8 GPa (pyrite, isotropic mean value for mineral).", "Measured: transverse speed of sound 5.45 km/s (pyrite).", "Measured: transverse speed of sound 5030 m/s (pyrite).", "Measured: transverse speed of sound 5.18 km/s (pyrite, isotropic polycrystalline average)."], "structure": {"cell": {"a": 5.403}, "sites": [["Fe", "4a", 0, 0, 0], ["S", "8c", 0.385, 0.385, 0.385]], "relaxed_in": "r²SCAN", "starting_structure": "a measured one from the Crystallography Open Database"}, "ground_state": {"method": "r²SCAN", "program": "dft", "energy_above_hull_meV_per_atom": 11, "magnetic_order": "none"}, "notes_on_the_results": {"notes": ["The remaining notes are on the crystal's structure and ground state.", "The crystal lies 11 meV per atom above another structure of this formula, a measured one (COD 9013067) in space group Pnnm.", "At its size, the gap in r²SCAN is typically 20 to 40% too narrow, by our tests, and can be under half the real one."]}, "run_times": {"this_property": ["r²SCAN relaxation in a fixed cell for the elastic constants, 2 runs (12 atoms, 432 k-points, 3 steps): 17 to 20 s each on 16 vCPUs (AMD EPYC)."]}}